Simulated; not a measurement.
{"material": "bilayer BiS₂", "family": "bilayers of layered halides, oxides and other crystals", "design": {"layer": "BiS2"}, "joint": "bilayer BiS₂", "method": "Two layers in vacuum, at 0 K, with their atoms and lattice relaxed in r²SCAN+rVV10 (PAW, 500 eV, and 700 eV for the lattice). They are also pressed up to 1.2 Å closer and relaxed again, and the lower minimum is kept. Stiffnesses are those between the layers' centres of mass, with each plane of atoms free to move as a whole, and that for shear is the mean of two directions. The parted layers keep the joint's lattice. Where a crystal has two unlike gaps that alternate, only one is calculated. Band gaps are found on a k-mesh, where any spin–orbit shift is r²SCAN's, and any shift to HSE06 is interpolated from a mesh that may be coarser. Energies and forces have no spin–orbit coupling or dipole correction. No other stacking, magnetic order or charge-density wave is sought.", "check_against_measurements": {"summary": "The gap was compared with those of 43 bulk crystals (Crystallography Open Database), 36 of them with halogens outermost. On the 40 that gave a value it was 0.02 Å too wide on average, and 0.11 Å off in a change between two of them, against 1.0 Å for predicting none. Only three had gaps under 2 Å, which came out about 0.16 Å too narrow, and without them the error is 0.09 Å against 0.46. All but one had at most 8 atoms in a layer's cell, as only half of the list does. The comparison leaves out hydroxides, which are unchecked, and five layers with pnictogens outermost that had been compared earlier, one of which was 1.1 Å wider than its bulk crystal. The stiffnesses were compared with 13 crystals' each, nearly all from a bulk crystal's elastic constants or vibrations, which needn't be a bilayer's. A change in the shear stiffness was off by a factor of 2.3, against 2.7 for predicting none, and one in the normal stiffness by a factor of 2.6, which is no better than predicting none. Without that same pnictogen the factors are 1.5 and 1.9. The work of separation is unchecked.", "properties": {"gap between the layers": {"bar": "met", "least_change_taken_as_resolved": "0.35 Å"}}, "failed": {"normal stiffness": "an error in a change of 0.96 in the logarithm, against a bar of 0.25 and 0.88 for predicting no change"}}, "start": "The layers began as they lie in a library's structure of the crystal, in space group 12, which a learned potential had relaxed. Their gap began at 1.81 Å. Once relaxed, they were pressed 1.1 Å closer and relaxed again, which led to the same energy, within 0.002 J/m².", "spins": "The calculation has no spin polarisation.", "k_mesh": [14, 7], "values": {"normal_stiffness_GPa_per_nm": 59.0, "breathing_mode_per_cm": 29.8, "breathing_mode_share_of_rigid_motion": 0.63, "shear_stiffness_GPa_per_nm": 19.8, "shear_modes_per_cm": [15.2, 22.5], "gap_between_outermost_nuclei_angstrom": 1.8, "nearest_atoms": "S–S", "nearest_distance_angstrom": 3.18, "work_of_separation_J_per_m2": 0.373, "rigid_pull_angstrom_and_J_per_m2": [[-0.361, 0.0952], [-0.181, 0.0201], [-0.001, 0.0], [0.179, 0.0139], [0.359, 0.0474], [0.539, 0.0905], [0.719, 0.1369], [0.899, 0.1828], [1.079, 0.2258]], "one_layer_as_it_lies_in_the_joint": {"method": "HSE06 plus r²SCAN's spin–orbit shift", "band_gap_eV": 1.47}, "bilayer": {"method": "HSE06 plus r²SCAN's spin–orbit shift", "band_gap_eV": 1.52}}, "structure_before_relaxing": {"lattice_angstrom": [[4.0441, 0.0, 0.0], [-2.022, 7.9355, 0.0], [0.0, 0.0, 21.6]], "symbols": ["Bi", "S", "S", "S", "S", "Bi", "Bi", "S", "S", "S", "S", "Bi"], "positions_angstrom": [[2.022, 1.034, 9.42], [0.0, 2.594, 8.03], [2.022, 7.117, 9.946], [0.0, 7.852, 7.056], [0.0, 4.438, 8.972], [2.022, 5.999, 7.582], [2.022, 4.562, 12.161], [0.0, 6.07, 13.505], [0.0, 2.625, 11.753], [2.022, 3.504, 14.544], [2.022, 0.06, 12.791], [0.0, 1.567, 14.135]], "layer": [0, 0, 0, 0, 0, 0, 1, 1, 1, 1, 1, 1]}, "structure": {"lattice_angstrom": [[4.0183, 0.0, 0.0], [-2.0092, 7.788, 0.0], [0.0, 0.0, 22.68]], "symbols": ["Bi", "S", "S", "S", "S", "Bi", "Bi", "S", "S", "S", "S", "Bi"], "positions_angstrom": [[2.009, 1.108, 9.762], [0.0, 2.619, 8.414], [2.009, 7.036, 10.458], [0.0, 7.64, 7.494], [0.0, 4.343, 9.584], [2.009, 5.86, 8.219], [2.009, 4.52, 12.917], [0.0, 6.013, 14.253], [0.0, 2.619, 12.258], [2.009, 3.302, 15.187], [2.009, 0.005, 13.183], [0.0, 1.475, 14.53]], "layer": [0, 0, 0, 0, 0, 0, 1, 1, 1, 1, 1, 1]}, "run_times": ["r²SCAN+rVV10 relaxation of the lattice in the DFT code, 2 runs (12 atoms): 240 to 367 s each on 16 vCPUs (AMD EPYC).", "r²SCAN+rVV10 relaxation (12 atoms): 22 s on 16 vCPUs (AMD EPYC).", "r²SCAN+rVV10 relaxation, 2 runs (6 atoms): 333 to 384 s each on 4 vCPUs (Intel Xeon).", "r²SCAN+rVV10 single points, 7 runs (12 atoms): 57 to 482 s each on 16 vCPUs (AMD EPYC, Intel Xeon).", "r²SCAN+rVV10 band edges, 4 runs (6 to 12 atoms): 10 to 43 s each on 16 vCPUs (AMD EPYC, Intel Xeon).", "r²SCAN spin–orbit band edges, 2 runs (6 to 12 atoms): 78 to 219 s each on 16 vCPUs (Intel Xeon).", "HSE06 band edges, 2 runs (6 to 12 atoms): 59 to 111 s each on 16 vCPUs (AMD EPYC)."]}